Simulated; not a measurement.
{"formula": "YSnTe3", "space_group": "C2/m", "property": "optical response and colour of a metal", "method": {"name": "r²SCAN+rVV10", "program": "dft", "known_error": "In our tests on 21 metals, its reflectance near 633 nm missed the measured one by 4 percentage points in the median, but by 19 to 28 in copper, TiN and AuAl₂, and in an earlier test by 38 in VN."}, "notes": ["The spectrum is that of independent particles, without local fields or spin–orbit coupling. The free electrons' damping isn't calculated, but taken as 0.1 eV. The transitions between bands are smeared by 0.1 eV, and their lifetimes, which would smooth peaks and dips, are left out.", "A reflectance is a flat surface's at normal incidence, and the colour is that of its mirror reflection in daylight. They and ε are means over polarisations. The film is free-standing and has that mean ε, and the sunlight is AM1.5G. The sphere is far smaller than the wavelength, and a value for a range is a mean over photon energy."], "caution": "The crystal's structure or ground state is in some doubt; see the notes after the results.", "values": {"unscreened_plasma_energy_of_free_electrons_eV": null, "polarisation_of_plasmon_and_onset": "none, as they are those of the mean ε", "lowest_plasmon_eV": null, "interband_onset_eV": null, "reflectance_percent": {"450 nm": 47, "550 nm": 47, "633 nm": 45, "650 nm": 45}, "permittivity_at_633_nm": {"ε1": 18, "ε2": 13}, "interband_ε2": {"0.5 eV": 1.2, "0.75 eV": 1.6, "1 eV": 2.3, "1.25 eV": 4.5, "1.5 eV": 6.9, "2 eV": 14, "3 eV": 15, "5 eV": 8.3}, "colour_CIELAB": {"L*": 74, "a*": -2, "b*": 0, "C*": 2}, "sunlight_absorbed_by_an_opaque_piece_percent": 57, "daylight_through_a_10_nm_film_percent": 23, "width_of_hyperbolic_range_eV": 0.0, "absorption_of_a_small_sphere_in_water_um2_per_um3": {"400 to 700 nm": 8.8, "700 to 1350 nm": 1.2}, "mean_interband_ε2_from_800_to_2500_nm": 3.2}, "structure": {"cell": {"a": 18.605, "b": 4.51, "c": 8.158, "beta": 104.19}, "sites": [["Y", "4i", 0.2191, 0, 0.2472], ["Sn", "4i", 0.4528, 0, 0.3042], ["Te", "4i", 0.0354, 0, 0.1743], ["Te", "4i", 0.1692, 0, 0.5793], ["Te", "4i", 0.3333, 0, 0.009]], "relaxed_in": "r²SCAN+rVV10", "starting_structure": "a calculated one from the Alexandria database"}, "ground_state": {"method": "r²SCAN+rVV10", "program": "dft", "energy_above_hull_meV_per_atom": 71, "magnetic_order": "none"}, "notes_on_the_results": {"notes": ["In this method it is a semimetal, whose few free carriers depend on how the Fermi level is smeared. Their plasma energy comes out about 0.8 eV (1.2 at 36° from c, 0.5 along b and 0.5 at 22° from a), which is too rough to count as a value, and the plasmon gets none either.", "Up to 8 eV, the mean ε₂ of the transitions between bands has a local peak of 20 at 2.5 eV. It is already over 1 at 0.3 eV, the lowest energy that is looked at, so no onset is given.", "At 633 nm, by axis, ε is 16 + 20i at 4° from c, 18 + 7.6i along b and 21 + 12i nearly perpendicular to the bc plane. Depending on the polarisation, the reflectance runs from 41 to 52%, a contrast of 11 points.", "The absorption of a small sphere of it in water has no strong, clear peak between 0.5 and 5 eV, but rises to 63 μm² per μm³ by 5 eV. The sphere's plasmon needs ε₁ near −3.5 and a small ε₂.", "From 3.39 eV to 4.46 eV, ε₁ is negative for one polarisation and positive for another, and that is the widest of several such stretches. But to count as hyperbolic it has to be larger in size than ε₂ in both, and no such range is 0.05 eV wide. Within that stretch it comes nearest at 3.66 eV, where ε is −1.9 + 15i at 38° from a and 2.1 + 16i at 24° from c.", "The remaining notes are on the crystal's structure and ground state.", "The ground state's bands, in r²SCAN+rVV10, touch or overlap only slightly, and that functional can close a real gap."]}, "run_times": {"this_property": ["r²SCAN+rVV10 single point with independent-particle optics (10 atoms, 200 k-points, 100-point k-mesh for the optics, 173 bands, k·p interpolation between the k-points): 38 s on 16 vCPUs (AMD EPYC)."]}}